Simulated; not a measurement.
{"material": "amorphous SiO₂/largely crystalline HfO₂ with an oxide layer of 75% Ga and 25% Y", "family": "dipole layers between amorphous silica and largely crystalline hafnia", "design": {"dopant": "Ga", "codopant": "Y", "share": 25}, "added_cations_1e14_per_cm2": {"Ga": 5.44, "Y": 1.81}, "method": "Learned potentials made this structure. NEP89 quenched the two films, and PET-MAD relaxed them, and then, with every mass set to 25 u, melted the middle of the stack at 5000 K, held it at 3200 K for 4.5 ps, cooled it to 1400 K in 9 ps and then to 100 K, and relaxed it. r²SCAN at 500 eV (PAW, Γ point, dipole correction) then relaxed it for up to 12 steps, towards 0.12 eV/Å. Atoms tagged 0 stayed where the potentials put them, and those tagged 2 moved as one body. The undoped stacks' and crystalline oxides' values were calculated beforehand in the DFT code, with the same PAW files. A threshold shift is the vacuum step of a blank, which is the same stack with a layer of HfO₂, less this stack's.", "check_against_measurements": "This method missed its check: for six elements, differences between mean shifts were 0.32 V off, where 0.25 was allowed and predicting no change gives 0.44. That supports a large change's direction, and not its size. The other quantities are unchecked. No measured shift was compared for Ga. Measured with Y alone, in other stacks: −0.14 V for 0.1 nm of its oxide, and −0.22 V for 0.7 nm (Zheng et al., IEEE Transactions on Electron Devices, 2022).", "limits": "There is no silicon channel, gate metal or fixed charge, and the layer was put at the interface by hand. The potentials have no explicit long-range electrostatics. PET-MAD's energies favour large dipoles more than r²SCAN's do, so it probably exaggerates differences between layers. The slab's free faces can set its gap. The melt's height is fixed by an assumed volume for each oxide, which the added thickness mostly repeats.", "note": "This is one small glass. Its step scatters from glass to glass by 0.6 to 1.2 V, depending on the layer, so only the mean of many is a prediction. A state's shares are as the DFT code divides it among the atoms, and another division would give other shares.", "zero_of_the_shifts": "The blank only adds HfO₂ to HfO₂, which should shift nothing, yet its vacuum step lies 0.26 ± 0.05 V from that of the stack with no layer, for an unknown cause. So the zero of these shifts is unsure by about that much, and those from the blank were mostly more negative than the measured ones. This layer's mean shift is negative from the blank and positive from the stack with no layer, so the calculation doesn't show which way it moves a threshold.", "threshold_shift_of_all_cells_V": {"mean": -0.03, "standard_error": 0.063, "cells": 128, "mean_from_the_stack_with_no_layer": 0.234}, "r2SCAN": {"vacuum_step_hafnia_less_silica_eV": -2.807, "slab_gap_eV": 2.902, "highest_filled_state_shares": {"Si": 0.04, "O": 0.95, "Hf": 0.0, "Y": 0.0, "Ga": 0.01}, "lowest_empty_state_shares": {"Si": 0.02, "O": 0.52, "Hf": 0.12, "Y": 0.01, "Ga": 0.32}, "threshold_shift_V": 0.875, "largest_force_left_eV_per_angstrom": 0.119, "dopants": {"Ga": {"effective_coordination_number": 4.08, "oxygen_bond_angstrom": 1.878, "share_of_its_oxygens_on_Si": 0.61, "share_of_its_oxygens_on_Hf": 0.43}, "Y": {"effective_coordination_number": 5.28, "oxygen_bond_angstrom": 2.302, "share_of_its_oxygens_on_Si": 0.64, "share_of_its_oxygens_on_Hf": 0.36}}, "Si_O_Si_bridges": 39, "oxygens_on_one_Si": 18, "O_O_bonds": 0}, "structure_from_the_learned_potentials": {"cell_angstrom": [10.5, 10.5, 29.0], "elements": "Si O O O O Si Si O O O Si O Si O O Si Si O Si Si O O O O O O O Si O O Si O O O O O O O Si O Si Si O O Si O Si O O O O Si O O O O Si O O O Si O O Si O O Si O O Si Si Si O Hf Hf O O O O O O O O Hf O Hf O O O O O Hf O Hf O Hf O O O O O Hf Hf O O Hf Hf O O O O O Hf Hf O O O O Hf Hf O O O O Hf Hf O O O O Hf Hf O O Hf Hf O Hf Hf O O O Hf O Y O O O O Ga O O O O O Ga O O Ga Ga Ga Ga O Y", "tags": "00000101101101110010101010110010110000110110010101101101111000011010010022122212111111222121212112212111221211122211112212211211122222211221221111111111111111111111", "positions_angstrom": [[2.89, 8.423, 6.028], [7.888, 6.806, 6.376], [8.286, 2.009, 7.355], [9.665, 8.575, 5.88], [4.387, 8.602, 5.453], [9.252, 3.627, 12.003], [6.776, 9.222, 8.91], [4.197, 3.359, 10.088], [0.179, 4.277, 12.41], [8.072, 8.752, 8.046], [2.211, 1.658, 14.776], [0.06, 5.982, 10.415], [1.938, 3.24, 7.095], [7.343, 10.475, 9.772], [7.428, 0.019, 14.921], [8.95, 5.934, 10.187], [1.843, 8.073, 8.569], [3.144, 2.26, 6.616], [0.606, 10.33, 12.886], [1.388, 6.0, 6.57], [6.161, 1.943, 10.832], [4.971, 0.527, 5.863], [1.673, 8.31, 16.027], [1.742, 9.541, 5.671], [7.463, 8.434, 13.364], [8.966, 5.626, 8.564], [8.321, 7.193, 10.974], [9.005, 3.969, 14.978], [0.643, 9.047, 8.028], [0.4, 2.81, 6.791], [0.254, 1.484, 10.426], [2.182, 4.626, 6.332], [2.718, 6.023, 14.964], [1.073, 1.136, 13.712], [7.006, 9.18, 5.618], [5.868, 2.868, 6.307], [1.496, 6.551, 8.101], [10.315, 5.756, 6.272], [4.054, 6.787, 14.404], [6.131, 8.069, 9.833], [8.16, 8.385, 6.451], [6.738, 0.472, 11.204], [8.401, 4.628, 11.059], [10.125, 0.452, 6.4], [8.85, 5.644, 6.941], [1.724, 2.164, 10.717], [0.329, 9.528, 6.49], [2.185, 8.168, 10.154], [4.987, 1.571, 8.367], [9.557, 2.334, 11.104], [1.219, 6.643, 12.642], [9.874, 1.693, 7.372], [0.323, 0.11, 11.321], [5.814, 9.804, 11.795], [2.157, 7.042, 5.593], [9.756, 9.683, 13.668], [8.102, 9.952, 13.553], [2.321, 4.783, 11.019], [3.933, 7.259, 12.853], [5.635, 9.435, 7.783], [4.702, 1.822, 6.774], [6.578, 3.609, 8.669], [3.113, 8.473, 7.645], [0.962, 5.426, 11.608], [1.642, 9.107, 13.11], [1.97, 3.516, 8.68], [2.589, 3.439, 10.151], [10.328, 1.296, 8.857], [8.047, 4.34, 6.477], [5.519, 2.634, 9.496], [7.188, 3.207, 7.199], [5.518, 9.542, 6.169], [3.496, 2.226, 21.72], [10.495, 0.756, 23.113], [1.817, 7.781, 18.17], [6.991, 2.225, 21.724], [5.24, 4.713, 23.489], [5.246, 7.154, 23.54], [5.222, 8.871, 19.789], [5.247, 9.962, 23.486], [10.466, 1.235, 17.997], [4.489, 8.149, 15.296], [8.717, 8.858, 19.808], [3.518, 10.414, 19.435], [5.419, 0.861, 19.582], [0.028, 5.115, 19.398], [10.492, 4.754, 21.532], [10.49, 7.477, 21.727], [0.001, 10.005, 21.528], [8.624, 0.903, 19.641], [1.748, 9.96, 23.484], [1.931, 4.305, 15.654], [3.493, 4.754, 21.534], [3.431, 5.15, 19.377], [10.493, 2.228, 21.726], [6.983, 5.023, 19.433], [1.75, 6.23, 19.686], [3.494, 7.475, 21.73], [8.741, 4.713, 23.488], [7.874, 5.086, 15.3], [6.998, 7.473, 21.721], [1.661, 2.397, 18.231], [9.033, 7.724, 17.944], [5.326, 6.115, 19.797], [1.748, 1.901, 23.536], [3.496, 0.755, 23.111], [5.402, 2.307, 18.176], [8.74, 7.158, 23.547], [8.644, 6.159, 19.247], [5.744, 2.842, 15.993], [0.198, 6.499, 17.778], [3.5, 10.0, 21.529], [6.994, 6.007, 23.116], [8.742, 3.343, 22.015], [2.815, 4.206, 17.529], [1.817, 8.921, 19.867], [8.779, 3.669, 19.911], [6.326, 6.068, 17.335], [6.993, 0.758, 23.115], [8.743, 8.593, 22.012], [6.929, 8.544, 17.8], [1.741, 4.71, 23.488], [8.748, 9.966, 23.48], [5.086, 3.614, 19.693], [8.842, 2.437, 18.252], [1.743, 8.591, 22.012], [1.485, 2.251, 16.136], [1.757, 0.936, 19.708], [8.716, 2.662, 15.988], [5.241, 1.906, 23.542], [5.243, 3.345, 22.014], [5.247, 8.591, 22.013], [1.737, 7.152, 23.542], [6.994, 10.003, 21.531], [10.489, 6.006, 23.118], [7.03, 10.082, 19.34], [1.776, 3.682, 19.87], [1.744, 3.343, 22.012], [3.491, 6.005, 23.12], [7.087, 3.627, 18.014], [8.742, 1.906, 23.542], [6.995, 4.751, 21.533], [10.474, 10.35, 19.482], [7.076, 1.053, 17.606], [6.823, 7.626, 15.488], [7.945, 0.52, 12.343], [3.308, 9.387, 17.738], [8.646, 3.338, 13.494], [5.396, 5.882, 14.723], [7.171, 1.599, 15.774], [10.472, 3.744, 17.959], [2.784, 3.119, 14.306], [3.626, 6.804, 18.062], [0.026, 9.036, 17.994], [10.482, 4.672, 15.149], [3.189, 9.364, 15.877], [3.25, 0.478, 15.097], [3.554, 1.581, 18.029], [6.817, 8.163, 11.502], [2.475, 7.895, 11.917], [5.343, 7.46, 18.474], [6.219, 4.684, 16.008], [8.952, 7.732, 15.911], [0.325, 7.577, 14.598]]}, "structure_after_r2SCAN": {"cell_angstrom": [10.5, 10.5, 29.0], "elements": "Si O O O O Si Si O O O Si O Si O O Si Si O Si Si O O O O O O O Si O O Si O O O O O O O Si O Si Si O O Si O Si O O O O Si O O O O Si O O O Si O O Si O O Si O O Si Si Si O Hf Hf O O O O O O O O Hf O Hf O O O O O Hf O Hf O Hf O O O O O Hf Hf O O Hf Hf O O O O O Hf Hf O O O O Hf Hf O O O O Hf Hf O O O O Hf Hf O O Hf Hf O Hf Hf O O O Hf O Y O O O O Ga O O O O O Ga O O Ga Ga Ga Ga O Y", "tags": "00000101101101110010101010110010110000110110010101101101111000011010010022122212111111222121212112212111221211122211112212211211122222211221221111111111111111111111", "positions_angstrom": [[2.89, 8.423, 6.028], [7.888, 6.806, 6.376], [8.286, 2.009, 7.355], [9.665, 8.575, 5.88], [4.387, 8.602, 5.453], [9.319, 3.693, 11.894], [6.776, 9.222, 8.91], [4.218, 3.376, 10.087], [0.243, 4.36, 12.274], [8.072, 8.752, 8.046], [2.394, 1.806, 14.5], [0.053, 6.159, 10.4], [1.938, 3.24, 7.095], [7.338, 10.489, 9.742], [7.613, 0.14, 14.79], [8.947, 6.014, 10.15], [1.843, 8.073, 8.569], [3.144, 2.26, 6.616], [0.748, 10.382, 12.77], [1.388, 6.0, 6.57], [6.187, 1.98, 10.82], [4.971, 0.527, 5.863], [1.863, 8.469, 15.778], [1.742, 9.541, 5.671], [7.603, 8.533, 13.265], [8.966, 5.626, 8.564], [8.267, 7.245, 10.924], [9.186, 4.141, 14.806], [0.643, 9.047, 8.028], [0.4, 2.81, 6.791], [0.307, 1.517, 10.386], [2.182, 4.626, 6.332], [2.951, 6.162, 14.763], [1.198, 1.218, 13.554], [7.006, 9.18, 5.618], [5.868, 2.868, 6.307], [1.496, 6.551, 8.101], [10.315, 5.756, 6.272], [4.272, 6.924, 14.194], [6.077, 8.112, 9.844], [8.16, 8.385, 6.451], [6.776, 0.518, 11.169], [8.442, 4.682, 10.99], [10.125, 0.452, 6.4], [8.85, 5.644, 6.941], [1.759, 2.214, 10.725], [0.329, 9.528, 6.49], [2.206, 8.214, 10.126], [4.987, 1.571, 8.367], [9.613, 2.368, 11.06], [1.36, 6.701, 12.566], [9.874, 1.693, 7.372], [0.406, 0.116, 11.22], [5.855, 9.885, 11.827], [2.157, 7.042, 5.593], [9.903, 9.752, 13.55], [8.262, 10.038, 13.424], [2.362, 4.878, 10.906], [4.147, 7.351, 12.638], [5.635, 9.435, 7.783], [4.702, 1.822, 6.774], [6.578, 3.609, 8.669], [3.113, 8.473, 7.645], [1.018, 5.531, 11.499], [1.808, 9.185, 13.018], [1.97, 3.516, 8.68], [2.619, 3.477, 10.131], [10.328, 1.296, 8.857], [8.047, 4.34, 6.477], [5.524, 2.643, 9.483], [7.188, 3.207, 7.199], [5.518, 9.542, 6.169], [3.663, 2.505, 21.406], [10.663, 1.034, 22.8], [1.992, 8.016, 17.882], [7.159, 2.504, 21.411], [5.408, 4.992, 23.176], [5.414, 7.433, 23.227], [5.374, 9.134, 19.496], [5.415, 10.241, 23.172], [10.639, 1.476, 17.711], [4.669, 8.31, 15.051], [8.89, 9.123, 19.511], [3.684, 10.662, 19.125], [5.588, 1.117, 19.303], [0.191, 5.357, 19.086], [10.66, 5.032, 21.219], [10.657, 7.756, 21.414], [0.168, 10.283, 21.215], [8.792, 1.148, 19.355], [1.916, 10.238, 23.17], [2.13, 4.454, 15.349], [3.66, 5.033, 21.221], [3.604, 5.397, 19.071], [10.661, 2.507, 21.413], [7.135, 5.278, 19.112], [1.919, 6.474, 19.375], [3.661, 7.753, 21.417], [8.909, 4.992, 23.175], [8.096, 5.283, 15.153], [7.165, 7.752, 21.408], [1.834, 2.626, 17.952], [9.21, 7.965, 17.691], [5.49, 6.381, 19.552], [1.915, 2.18, 23.223], [3.664, 1.034, 22.798], [5.558, 2.535, 17.884], [8.907, 7.436, 23.234], [8.808, 6.402, 18.966], [5.928, 3.022, 15.714], [0.362, 6.737, 17.48], [3.667, 10.278, 21.216], [7.161, 6.286, 22.803], [8.909, 3.622, 21.702], [3.014, 4.413, 17.234], [1.992, 9.182, 19.567], [8.949, 3.932, 19.607], [6.466, 6.24, 17.122], [7.16, 1.036, 22.802], [8.911, 8.872, 21.699], [7.081, 8.75, 17.543], [1.909, 4.988, 23.175], [8.915, 10.245, 23.167], [5.253, 3.876, 19.378], [9.014, 2.667, 17.98], [1.91, 8.869, 21.699], [1.707, 2.422, 15.872], [1.925, 1.189, 19.425], [8.901, 2.827, 15.8], [5.409, 2.185, 23.229], [5.41, 3.624, 21.701], [5.414, 8.87, 21.7], [1.905, 7.43, 23.229], [7.162, 10.282, 21.218], [10.656, 6.284, 22.805], [7.192, 10.34, 19.036], [1.946, 3.942, 19.569], [1.912, 3.622, 21.699], [3.658, 6.284, 22.806], [7.252, 3.846, 17.721], [8.909, 2.185, 23.228], [7.162, 5.03, 21.22], [10.649, 10.595, 19.172], [7.222, 1.257, 17.345], [6.969, 7.807, 15.31], [8.053, 0.582, 12.221], [3.475, 9.618, 17.439], [8.728, 3.442, 13.392], [5.619, 6.044, 14.51], [7.35, 1.772, 15.512], [10.648, 3.976, 17.664], [2.926, 3.261, 13.972], [3.808, 7.039, 17.774], [0.207, 9.275, 17.696], [10.662, 4.849, 14.924], [3.36, 9.535, 15.568], [3.469, 0.657, 14.809], [3.722, 1.8, 17.743], [6.783, 8.219, 11.491], [2.614, 7.954, 11.833], [5.5, 7.705, 18.217], [6.425, 4.852, 15.776], [9.093, 7.926, 15.695], [0.449, 7.654, 14.459]]}, "run_times": ["melt and quench of 2 cells with the learned potential PET-MAD, 64 runs (164 atoms): 2,656 to 9,174 s each on 4 vCPUs (AMD EPYC, Intel Xeon).", "r²SCAN relaxation, 128 runs (164 atoms): 116 to 869 s each on 16 vCPUs (AMD EPYC, Intel Xeon).", "HSE06 single point, 4 runs (164 atoms): 796 to 1,583 s each on 16 vCPUs (Intel Xeon)."]}